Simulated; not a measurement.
{"formula": "Na3AmF6", "space_group": "P2_1/c", "property": "Bader charges", "method": {"name": "r²SCAN, with Bader's analysis of the density", "program": "our DFT code", "known_error": "In our tests on over 100 crystals, our DFT code's and VASP's mean charges of an element differed by 0.01 e in the median, and by about 0.3 e at most, in perchlorates, where our DFT code's match a calculation with all the electrons."}, "notes": ["A Bader charge is not an oxidation state: in a salt it's usually smaller, and in an alloy it also counts how the atoms share the space.", "Our own script averages the atoms' charges, and gives any maximum of the density on a bond between two like atoms of a non-metal or metalloid to those atoms.", "The values leave out spin–orbit coupling.", "The remaining notes are on the crystal's structure and ground state.", "Nearly all the compounds of Am from which the hull is built are copies of like elements' compounds, so a missing competing phase is likelier than usual.", "A partly filled 5f shell has several states in r²SCAN, and a calculation can end in one that is up to 0.1 eV per atom above the lowest, with another gap and another ranking of the magnetic orders. In our tests against measurement, r²SCAN bound trivalent americium too weakly, by about 0.8 eV for each Am atom, and tetravalent by 0.4. So it can make americium divalent where it really isn't.", "The ground state's moments on americium are the spins alone, without the orbital moments that spin–orbit coupling brings. In trivalent americium, the usual kind, the orbital moment cancels the spin, so americium may really have no moment.", "r²SCAN puts the filled 5f levels of americium too high and the empty ones too low, so the real gap may be much wider than r²SCAN's, as it was by 1.5 to 2 eV in our tests of three dioxides.", "With spin–orbit coupling a gap in r²SCAN is usually too narrow, so it needn't be nearer the real one than the gap without.", "r²SCAN can choose the wrong magnetic order, or give one to a crystal that really has none."], "caution": "The crystal's structure or ground state is in some doubt; see the notes after the results.", "structure": {"cell": {"a": 5.792, "b": 5.919, "c": 9.953, "beta": 120.65}, "sites": [["Na", "2a", 0, 0, 0], ["Na", "4e", 0.2027, 0.0552, 0.7386], ["Am", "2d", 0.5, 0, 0.5], ["F", "4e", 0.1171, 0.1946, 0.4235], ["F", "4e", 0.204, 0.7073, 0.4059], ["F", "4e", 0.4233, 0.1103, 0.2577]], "relaxed_in": "r²SCAN", "starting_structure": "a guess, made by putting other elements into a known structure and scaling its cell"}, "values": {"mean_charges_e": {"Na": 0.91, "Am": 2.25, "F": -0.83}, "mean_basin_volumes_Å3": {"Na": 8.5, "Am": 18.5, "F": 17.1}}, "ground_state": {"method": "r²SCAN", "program": "our DFT code", "energy_above_hull_meV_per_atom": 97, "magnetic_order": "ferromagnetic", "kind_of_order_is_decided_in_this_method": false}, "notes_on_the_results": {"notes": ["The remaining notes are on the crystal's structure and ground state.", "The magnetic order is undecided, since the lowest states are too close to rank with confidence."]}, "run_times": {"this_property": ["Our DFT code, r²SCAN single point with Bader charges (20 atoms, 160 k-points, spin-polarised): 57 s on 16 vCPUs (Intel Xeon)."]}}